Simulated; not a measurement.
{"formula": "Ca2Cu3O5", "space_group": "Cmmm", "property": "infrared spectrum", "method": {"name": "r²SCAN, from the harmonic vibrations at Γ and the Born charges, with those charges from Berry phases, and with the electronic permittivity in HSE06", "program": "dft", "known_error": "In our tests of r²SCAN on 200 measured infrared and Raman lines of 41 crystals, half of the frequencies were within 1.6% and nine in ten within 7%, soft ones worst, but no intensity was compared with a measurement; none of those tests was on a magnet."}, "notes": ["In our tests HSE06's electronic permittivity was 5% below the measured one in MnO, and 7 to 25% below PBEsol+U's in four oxides.", "By symmetry, the optical modes are 4Ag + 4B1g + 4B3g, seen in Raman spectra alone; and 5B1u + 5B2u + 5B3u, seen in infrared spectra alone.", "Only a few kinds of bond are examined in naming a mode's motion, so it may also stretch others.", "The magnetic order has less symmetry than the atoms, and the modes are averaged over its domains, so any splitting that it causes is left out.", "The lines are at their harmonic, transverse frequencies. Stability away from Γ wasn't calculated. Intensities are areas, averaged over directions and for a mole of the formula as it's written. A relative one has the largest as 100, and is null where symmetry forbids the line. Brackets give the direction of the field that is absorbed. Only the main shares of the kinetic energy are given.", "The remaining notes are on the crystal's structure and ground state.", "r²SCAN can choose the wrong magnetic order, or give one to a crystal that really has none."], "caution": "Some of these results are doubtful; see the notes after them.", "structure": {"cell": {"a": 3.857, "b": 19.076, "c": 3.192}, "sites": [["Ca", "4i", 0, 0.1005, 0], ["Cu", "2c", 0.5, 0, 0.5], ["Cu", "4j", 0, 0.3004, 0.5], ["O", "2d", 0, 0, 0.5], ["O", "4j", 0, 0.2, 0.5], ["O", "4j", 0, 0.3999, 0.5]], "relaxed_in": "r²SCAN", "starting_structure": "a calculated one, made by putting other elements into a structure from the Materials Project or the Crystallography Open Database and relaxing it with the learned potential PET-OMat"}, "values": {"infrared_active_lines": 15, "strongest_line_cm-1": 581, "its_intensity_km_per_mol": 1129, "total_intensity_km_per_mol": 5921, "highest_polar_longitudinal_frequency_cm-1": 712, "lines": [{"frequency_cm-1": 47, "symmetry": "B3g", "relative_intensity": null, "raman_active": true, "kinetic_energy": "O 43%, Cu 35%, Ca 22%"}, {"frequency_cm-1": 93, "symmetry": "B1u (∥ c)", "relative_intensity": 0, "raman_active": false, "kinetic_energy": "Cu 51%, O 46%"}, {"frequency_cm-1": 120, "symmetry": "B1u (∥ c)", "relative_intensity": 0, "raman_active": false, "kinetic_energy": "O 78%, Cu 22%"}, {"frequency_cm-1": 144, "symmetry": "B3g", "relative_intensity": null, "raman_active": true, "kinetic_energy": "Cu 63%, O 20%, Ca 17%"}, {"frequency_cm-1": 158, "symmetry": "B1g", "relative_intensity": null, "raman_active": true, "kinetic_energy": "Ca 74%, Cu 17%"}, {"frequency_cm-1": 160, "symmetry": "B3u (∥ a)", "relative_intensity": 0, "raman_active": false, "kinetic_energy": "Cu 74%, O 15%"}, {"frequency_cm-1": 162, "symmetry": "B3g", "relative_intensity": null, "raman_active": true, "kinetic_energy": "O 64%, Ca 36%"}, {"frequency_cm-1": 169, "symmetry": "B1u (∥ c)", "relative_intensity": 18, "raman_active": false, "kinetic_energy": "Ca 66%, Cu 32%"}, {"frequency_cm-1": 204, "symmetry": "B3g", "relative_intensity": null, "raman_active": true, "kinetic_energy": "O 72%, Ca 26%"}, {"frequency_cm-1": 211, "symmetry": "B3u (∥ a)", "relative_intensity": 23, "raman_active": false, "kinetic_energy": "Ca 66%, Cu 27%"}, {"frequency_cm-1": 220, "symmetry": "B2u (∥ b)", "relative_intensity": 25, "raman_active": false, "kinetic_energy": "Ca 70%, Cu 22%"}, {"frequency_cm-1": 227, "symmetry": "B1g", "relative_intensity": null, "raman_active": true, "kinetic_energy": "Cu 62%, Ca 24%"}, {"frequency_cm-1": 235, "symmetry": "B1u (∥ c)", "relative_intensity": 10, "raman_active": false, "kinetic_energy": "O 74%, Cu 24%"}, {"frequency_cm-1": 240, "symmetry": "Ag", "relative_intensity": null, "raman_active": true, "kinetic_energy": "Ca 94%"}, {"frequency_cm-1": 256, "symmetry": "B2u (∥ b)", "relative_intensity": 2, "raman_active": false, "kinetic_energy": "Cu 76%, O 17%"}, {"frequency_cm-1": 257, "symmetry": "B1u (∥ c)", "relative_intensity": 55, "raman_active": false, "kinetic_energy": "O 78%, Cu 16%"}, {"frequency_cm-1": 277, "symmetry": "Ag", "relative_intensity": null, "raman_active": true, "kinetic_energy": "Cu 86%"}, {"frequency_cm-1": 307, "symmetry": "B1g", "relative_intensity": null, "raman_active": true, "kinetic_energy": "O 89%"}, {"frequency_cm-1": 318, "symmetry": "B3u (∥ a)", "relative_intensity": 52, "raman_active": false, "kinetic_energy": "O 85%"}, {"frequency_cm-1": 376, "symmetry": "B2u (∥ b)", "relative_intensity": 47, "raman_active": false, "kinetic_energy": "O 84%, Cu 16%"}, {"frequency_cm-1": 500, "symmetry": "Ag", "relative_intensity": null, "raman_active": true, "kinetic_energy": "O 96%", "motion": "stretches Cu–O"}, {"frequency_cm-1": 540, "symmetry": "B2u (∥ b)", "relative_intensity": 81, "raman_active": false, "kinetic_energy": "O 78%, Cu 22%", "motion": "stretches Cu–O"}, {"frequency_cm-1": 558, "symmetry": "B3u (∥ a)", "relative_intensity": 51, "raman_active": false, "kinetic_energy": "O 83%, Cu 17%", "motion": "stretches Cu–O"}, {"frequency_cm-1": 581, "symmetry": "B3u (∥ a)", "relative_intensity": 100, "raman_active": false, "kinetic_energy": "O 87%", "motion": "stretches Cu–O"}, {"frequency_cm-1": 601, "symmetry": "B1g", "relative_intensity": null, "raman_active": true, "kinetic_energy": "O 88%", "motion": "stretches Cu–O"}, {"frequency_cm-1": 621, "symmetry": "Ag", "relative_intensity": null, "raman_active": true, "kinetic_energy": "O 90%", "motion": "stretches Cu–O"}, {"frequency_cm-1": 625, "symmetry": "B2u (∥ b)", "relative_intensity": 59, "raman_active": false, "kinetic_energy": "O 90%", "motion": "stretches Cu–O"}]}, "ground_state": {"method": "r²SCAN", "program": "dft", "energy_above_hull_meV_per_atom": 28, "magnetic_order": "antiferromagnetic"}, "notes_on_the_results": {"notes": ["The second strongest line, at 540 cm⁻¹, is 81% as strong as the strongest, so a small error could make them change places.", "The Born charges, as means over directions and each element's atoms, are 2.46 for Ca, 1.84 for Cu and −2.09 for O. A line's dipole needn't follow from the mean Born charges, since their principal values run from 0.30 to 2.63 for Cu and from −3.22 to −1.12 for O.", "The remaining notes are on the crystal's structure and ground state.", "Learned potentials relaxed some other structures of this formula and put them higher, and DFT didn't calculate them, so one may still be lower.", "Without a U, the gap in r²SCAN of a compound with moments on an open d shell can be several times too narrow."]}, "run_times": {"this_property": ["r²SCAN finite-difference Γ-point phonons with their ground state (20 atoms, 108 k-points, spin-polarised): 28 min on 16 vCPUs (AMD EPYC).", "r²SCAN single point with Berry-phase polarisation, 21 runs (20 atoms, 256 k-points, spin-polarised): 2.7 to 9.8 min each on 16 vCPUs, summing to 1.8 h.", "HSE06 single point (20 atoms, 36 k-points, spin-polarised): 73 s on 16 vCPUs (AMD EPYC).", "HSE06 DFPT permittivity and Born charges with their ground state (20 atoms, 36 k-points, spin-polarised): 65 min on 32 vCPUs (AMD EPYC).", "Together these used 71 vCPU-hours."]}}